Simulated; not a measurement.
{"formula": "Co3Al", "space_group": "P4/mmm", "property": "band gap", "method": {"name": "HSE06, without phonons or spin–orbit coupling", "program": "dft", "known_error": "In our tests HSE06 closed several narrow gaps, of up to 0.3 eV, and an optical one of 0.75 eV. A zero can also be false where the real crystal has a lower symmetry."}, "notes": ["The remaining notes are on the crystal's structure and ground state.", "r²SCAN puts the magnetic metals Cr, Fe and Co too low in energy beside many of their compounds, so one that has been made can seem unstable, most of all where that element is among its competing phases.", "r²SCAN can give a metal moments that are too large, or that the real one lacks, and can choose the wrong order."], "values": {"band_gap_eV": 0.0}, "structure": {"cell": {"a": 3.991, "c": 2.851}, "sites": [["Co", "1a", 0, 0, 0], ["Co", "2e", 0, 0.5, 0.5], ["Al", "1c", 0.5, 0.5, 0]], "relaxed_in": "r²SCAN", "starting_structure": "a calculated one from the Alexandria database"}, "ground_state": {"method": "r²SCAN", "program": "dft", "energy_above_hull_meV_per_atom": 16, "band_gap_eV": 0.0, "magnetic_order": "ferromagnetic"}, "notes_on_the_results": {"notes": ["Neither spin has a gap at the Fermi level in HSE06."]}, "run_times": {"this_property": ["HSE06 single point with band energies (4 atoms, 490 k-points, bands at 11 k-points, spin-polarised): 16 s on 16 vCPUs (Intel Xeon).", "HSE06 single point (4 atoms, 490 k-points, spin-polarised): 13 s on 16 vCPUs (Intel Xeon).", "Together these used 7.7 vCPU-minutes."]}}